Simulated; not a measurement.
{"formula": "Ag2AsTeS4", "space_group": "P1", "property": "orbital make-up of the electronic states", "method": {"name": "r²SCAN+rVV10, with Löwdin's projections of the states", "program": "our DFT code", "known_error": "In our tests on 61 crystals, our DFT code and VASP agreed within 0.05 eV on a centre and 1 point on a share nine times in ten, but another choice of orbitals often changes a share by 10 to 60% of itself, and typically moves a centre by 0.1 eV, or by 0.3 for an early metal's d and 0.7 for a metal's p."}, "notes": ["Our DFT code projects the states on free atoms' orbitals, made orthogonal by Löwdin's method, and our own script averages over energy, so counts and shares are approximate.", "A shell's centre is the mean energy of the middle 80% of its filled states, over all its element's atoms, and its marks are the means around their 10% and 90% points. Its count includes its share of the bonds, so a formally empty shell has one too.", "Energies are from the Fermi level, and states are counted down to −12 eV, or −17 for As 4s, As 4p, Te 5s, Te 5p and S 3p. A shell may have gaps between its marks, so its centre is a mean and needn't be a level. Weight in a distant band can pull a mark far out, and the centre too.", "Densities of states are of both spins, and are converged to about 5%, except beside narrow peaks and in dips. Those at the Fermi level are averaged over about 0.1 eV, so beside a steep edge they take in its tail.", "The rest of the states lies in shells that aren't named, such as most elements' outer s, or in no orbital, as between the atoms. Most metals' empty p shells aren't projected on, so their neighbours' counts and shares take in part of that weight.", "These states are calculated without spin–orbit coupling, which would split Te 5p."], "values": {"filled_shells": {"Ag 4d": {"electrons_per_atom": 9.7, "centre_eV": -3.89, "lower_mark_eV": -5.2, "upper_mark_eV": -2.0}, "As 4s": {"electrons_per_atom": 1.8, "centre_eV": -10.81, "lower_mark_eV": -15.4, "upper_mark_eV": -2.8}, "As 4p": {"electrons_per_atom": 2.8, "centre_eV": null, "lower_mark_eV": null, "upper_mark_eV": -1.5}, "Te 5s": {"electrons_per_atom": 1.8, "centre_eV": -11.78, "lower_mark_eV": -15.2, "upper_mark_eV": -5.8}, "Te 5p": {"electrons_per_atom": 3.6, "centre_eV": -3.99, "lower_mark_eV": null, "upper_mark_eV": -1.0}, "S 3p": {"electrons_per_atom": 4.6, "centre_eV": -3.23, "lower_mark_eV": -6.4, "upper_mark_eV": -0.8}}, "states_at_the_fermi_level_per_eV_per_atom": 0.24, "mean_states_per_eV_per_atom_in_ranges_from_the_fermi_level": {"−1.5 to 0 eV": 0.59, "−0.3 to 0 eV": 0.27, "0 to 0.3 eV": 0.21, "0 to 1.5 eV": 0.083}, "shares_at_the_fermi_level_percent": {"S 3p": 52, "Te 5p": 18, "Ag 4d": 18, "As 4p": 4, "As 4s": 1, "Te 5s": 1, "the rest": 6}, "states_at_the_fermi_level_per_eV_per_atom_of_its_element": {"Ag 4d": 0.17, "As 4s": 0.022, "As 4p": 0.075, "Te 5s": 0.014, "Te 5p": 0.35, "S 3p": 0.25}}, "structure": {"cell": {"a": 5.351, "b": 6.557, "c": 6.863, "alpha": 64.76, "beta": 77.67, "gamma": 65.69}, "sites": [["Ag", "1a", 0, 0, 0], ["Ag", "1a", 0.4201, 0.5506, 0.6608], ["As", "1a", 0.682, 0.0739, 0.4799], ["Te", "1a", 0.8096, 0.6187, 0.0905], ["S", "1a", 0.048, 0.7938, 0.3995], ["S", "1a", 0.1705, 0.3235, 0.99], ["S", "1a", 0.5056, 0.8239, 0.7925], ["S", "1a", 0.8602, 0.2327, 0.6188]], "relaxed_in": "r²SCAN+rVV10", "starting_structure": "a calculated one from the Alexandria database"}, "ground_state": {"method": "r²SCAN+rVV10", "program": "our DFT code", "energy_above_hull_meV_per_atom": 81, "magnetic_order": "none"}, "notes_on_the_results": {"notes": ["Part of As 4p lies far down, among the s bands, which pull its lower mark down to −12.5 eV, and can pull its centre too, which comes out at −4.79 eV, so neither is given as a value.", "Part of Te 5p lies far down, among the s bands, which pull its lower mark down to −9.0 eV, so that isn't given as a value.", "Within 1.5 eV of the Fermi level the density of states, per eV and atom and averaged over about 0.1 eV, is highest (0.89) at −0.70 eV. Unaveraged, it is under 0.002, as in a gap or a very light band, from about +0.77 to +1.47 eV."]}, "run_times": {"this_property": ["Our DFT code, r²SCAN+rVV10 single point with density of states (8 atoms, 336 k-points, 1,980-point k-mesh for the density of states): 1.9 min on 16 vCPUs (AMD EPYC)."]}}